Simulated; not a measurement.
{"title": "A matched pair for the selective deposition of Mo: MoOCl₄, with no inhibitor, on H-covered Ru and on SiO₂", "precursor": "MoOCl₄ [tetrachlorooxomolybdenum]", "co-reactant": "H₂ [hydrogen]", "series": ["Selective deposition: MoOCl₄ [tetrachlorooxomolybdenum], with no inhibitor, on two surfaces. The first is each member in turn, and the second is amorphous SiO₂ with 4.1 OH per nm²", "Selective deposition: each precursor, with no inhibitor, on two surfaces. The first is Ru(0001), with a full layer of H in fcc hollows, and the second is amorphous SiO₂ with 4.1 OH per nm²"], "method": "Plane-wave PAW DFT, on periodic slabs. Learned potentials quenched any glass and proposed the poses and paths, and r²SCAN+rVV10 refined the lowest, so it gives the structures, bond lengths and charges. The other functionals' energies are single points on those structures, with hybrids only where the slab has a gap. A lower pose or path may exist, and only a few sorts of first reaction were searched.", "known_errors": "Such calculations failed our test of whether they predict a measured selectivity. A kinetic rule, which we fixed beforehand, turned their energies into a call of growth on one surface, on the other, or with no selectivity. It was right for 22 of 50 published cases (44%), where always saying “no selectivity” is right for 25. Of the 25 selective cases it got 6 and had 3 backwards, and it called 9 of the other 25 selective. Where all the functionals agreed it was right for 19 of 38. On 24 further cases it got 11, as does that same guess. This tests the slabs, the energies and that rule together, and says nothing of any one energy's accuracy. The simpler comparisons of rates that are given here weren't tested themselves, and neither they nor the methods' agreement should be read as a forecast of whether or where a film grows. Each surface is one small, ideal patch, which is taken to stay as it is. A rate is that of the most reactive site that was found, however scarce, so a face with few such sites can seem as reactive as one with many. Steps, grain boundaries, dirt, later reactions, the precursor's decomposition in the gas and the growth of nuclei are left out, so a ratio of first steps' rates isn't a film's selectivity. This method's transition states missed our check against measurements: r²SCAN+rVV10 put 18 of 19, mostly of small molecules on silicon and metals, lower against the gas than experiments do, and was off by 0.38 eV on average (76% of their mean size, or 3.7 decades in a rate at 250 °C), and rev-vdW-DF2 by 0.30 eV (59%). A second check judged r²SCAN+rVV10's mean errors by pass marks that we fixed beforehand. Its measurements are mostly of small molecules, and its desorptions mostly of weakly bound ones, near 200 K. The 55 free-energy barriers to desorption from metals were 22% off, mostly too high, which passes, but is no better than guessing one value for all (rev-vdW-DF2 was 30% off, mostly too low, and misses). Without Au and Ag r²SCAN+rVV10's error is 32%, which would miss. The 31 on bare oxides and graphite were 18% off, which passes (rev-vdW-DF2 was 29% off, and misses). The 20 prefactors of desorption were 1.5 decades off, mostly too high, which only just passes, but is no better than guessing one value for all. The 16 free-energy barriers to a first reaction on metals were 26% off, mostly too low, which misses (rev-vdW-DF2 was 26% off, mostly too low, and misses). The 14 free-energy barriers to a layer's decomposition on metals were 51% off, mostly too high, which misses, and is no better than guessing one value for all (rev-vdW-DF2 was 50% off, and misses). The worst was four times too high, in a perfect layer that left its fragments no free site, and 3 more layers gave no value. The 10 chances that a precursor reacts at a collision were 4.2 decades off, too high in 8, which misses, and is no better than guessing one value for all (rev-vdW-DF2 was 4.0 decades off, too high in 8, and misses). About half of those references are our estimates from the dose that saturates a face, whereas the calculation is for its best site. The 12 chances that H₂ or CH₄ reacts at a collision with a metal were 1.6 decades off, too high in 12, which passes (rev-vdW-DF2 was 1.0 decades off, too high in 10, and passes). The 43 full layers' densities were 27% off, which misses. On metals the outcome was right for 42 of 43 molecules that react on heating, and 18 of 27 that leave whole, which misses. Another 5 of its slowest cases hadn't ended. No rate was checked for a precursor of Mo, Ru or Hf, on a native oxide, or for any precursor on a layer. The SiO₂ slab isn't in its lowest form. The values here count from the slab as it was prepared, unless they say otherwise.", "definitions": "Energies are electronic ones, in eV, with no zero-point term. A binding energy, a top and a reaction energy count from the surface and the molecule apart, and are negative where they lie lower. A reaction's top is its highest saddle, or what stands in for one, and its products may lie higher still. Its barrier is that top above the whole molecule's bound state, as it's given. No barrier was searched between that state and the gas or a path's start, so the desorption barrier is taken as the binding's size. A reaction's values are those of the site where its path was followed, and its product may lie lower at another. A table of the fastest reaction's rates takes each method's own fastest at each temperature. A star marks what is bound to the surface, and ·H a molecule or ligand that has taken up a hydrogen.", "rates": {"about": "Rates are by transition-state theory, from each named method's energies on r²SCAN+rVV10's structures, with a value for each temperature. The spread is the range of the methods' logarithms. rev-vdW-DF2 and optB88-vdW are close kin, so their agreement shows little. Gases are ideal, with their translation, rigid rotation, symmetry number and spin. Calculated vibrations are r²SCAN+rVV10's harmonic ones, of the whole molecule and of the surface's light atoms that it engages. A small imaginary one counts as real, and any under 50 cm⁻¹ is raised to that. Estimated vibrations come from a rule of ours, which turns a gas's rigid motions into soft vibrations and is fitted to calculated ones, so their prefactors are only typical ones. On 919 calculated states, most of them outside that fit, it misses the free energy's thermal part by 12% on average (about 13-fold in a rate at 280 °C), and by far more with bulky ligands, so it's shifted to match a like calculated state where there is one. Where H₂ meets a precursor's fragment, the estimate for a top or an added product is instead the median of the like calculated ones, which misses those by 7% on average. Every site is taken to cover 0.2 nm², to match the calculated one, to ignore its neighbours and to trap each molecule that strikes it while it's empty. Desorption follows from that by detailed balance. “At once” marks a constant over kT/h, about 10¹³ s⁻¹, where this theory fails and no spread is given. A reaction's rate is how fast an unreacted site is converted for good, if that were its only reaction. A product can fall back until its by-product leaves, or until a further step uses it up, which is assumed to take a second. Only the time that a site spends unreacted is counted, so a rate can exceed that step's. An H atom that splits off an arriving molecule on a metal is assumed not to return. The rate includes the wait for a molecule, so it can't exceed the collisions, and methods that all reach that limit may still differ on the barrier. Tunnelling, other conformers and a weakly bound molecule's free gliding are left out, so the spread isn't the whole error. These are single steps on an ideal face, and not rates of growth.", "celsius": [250, 400, 550], "pressures_Pa": {"precursor": 10, "co-reactant": 100}}, "surfaces": {"H-covered Ru": {"is": "Ru(0001), with a full layer of H in fcc hollows", "work_function_eV": {"r²SCAN+rVV10": 5.07}}, "SiO₂": {"is": "amorphous SiO₂ with 4.1 OH per nm²", "note": "This is one patch of 1.5 nm² of one glass, whose sites differ from each other and from other patches'. It has strained small rings, and hollows about 5 Å deep.", "slab's_band_edges_from_the_vacuum_eV": {"r²SCAN+rVV10": {"highest_filled": -8.15, "lowest_empty": -1.93}, "HSE06-D3(BJ)": {"highest_filled": -9.09, "lowest_empty": -1.75}}}}, "precursor_on_the_clean_surfaces": {"H-covered Ru": {"cell": "1.01 nm², 80 atoms before the gas, 3×3 k-points and 540 eV", "doubts": ["A ligand's leaving with one of the face's H wasn't among the sorts that were searched, and its top might be lower.", "Some of these results are doubtful; see the notes after them."], "whole_molecule": {"held_by": "its charge, as an ion, with no bond or hydrogen bond, going by distances", "shortest_distances_Å": {"its Cl to the face's Ru": 3.47}, "bader_charge_of_the_bound_molecule_e": -0.5, "binding_energy_eV": {"r²SCAN+rVV10": -1.02, "rev-vdW-DF2": -0.78, "optB88-vdW": -0.98, "spread": "0.24 eV (24%)"}, "vibrations": "calculated", "desorption": {"log10_prefactor_per_second_at_400_C": 16.0, "log10_rate_constant_per_second": {"r²SCAN+rVV10": [7.6, 9.5, 10.7], "rev-vdW-DF2": [9.8, 11.2, 12.1], "optB88-vdW": [8.0, 9.8, 10.9], "spread": [2.2, 1.7, 1.4]}}}, "fastest_reaction_by_r²SCAN+rVV10_at_400_C": {"equation": "MoOCl₄ → MoOCl₃* + Cl*", "doubts": ["Some of these results are doubtful; see the notes after them."], "sort": "scission of its Mo–Cl bond", "lengths_at_its_top_Å": {"Mo–Cl, parting": 3.41}, "bader_charge_of_the_gas's_atoms_at_its_end_e": -0.53, "barrier_eV": {"r²SCAN+rVV10": 0.56, "rev-vdW-DF2": 0.74, "optB88-vdW": 0.85, "spread": "0.29 eV (52%)"}, "top_eV": {"r²SCAN+rVV10": -0.46, "rev-vdW-DF2": -0.05, "optB88-vdW": -0.12, "spread": "0.41 eV (89%)"}, "reaction_energy_eV": {"r²SCAN+rVV10": -0.58, "rev-vdW-DF2": -0.16, "optB88-vdW": -0.23, "spread": "0.42 eV (72%)"}, "vibrations": "calculated", "log10_prefactor_per_second_at_400_C": 12.6, "notes_on_the_results": {"doubts": ["By r²SCAN+rVV10 at 400 °C its product mostly falls back, so its rate rests on the assumed further step, and would be higher if that is quicker, as when its parts move apart on the metal or one of them desorbs.", "Its saddle is very loose, or another motion's.", "Its product is a neutral MoOCl₃ with no bond to the face, which could desorb. That wasn't calculated, so its rate isn't that of anything's staying, and leaves out any escape before that product falls back."]}}, "other_reactions": [{"equation": "MoOCl₄ → MoCl₄* + O*", "doubts": ["Some of these results are doubtful; see the notes after them."], "r²SCAN+rVV10": {"top_eV": 0.71, "reaction_energy_eV": 0.14}, "notes_on_the_results": {"doubts": ["At 400 °C its product mostly falls back.", "Its reaction energy is that of a lower form of the product, to which no way was calculated."]}}], "notes_on_the_results": {"doubts": ["The bound molecule is an ion, with a Bader charge of -0.5 e and no bond to the face. Its periodic images repel it, so a lone one would bind more strongly."]}}, "SiO₂": {"cell": "1.45 nm², 101 atoms before the gas, 1×1 k-points and 540 eV", "whole_molecule": {"held_by": "1 bond between its Mo and the face's O and 1 hydrogen bond between its Cl and the face's H", "shortest_distances_Å": {"its Mo to the face's O": 2.42, "its Cl to the face's H": 2.36}, "its_most_stretched_bond": "Mo–Cl, by 4%", "bader_charge_of_the_bound_molecule_e": -0.02, "binding_energy_eV": {"r²SCAN+rVV10": -0.96, "rev-vdW-DF2": -0.78, "optB88-vdW": -0.95, "HSE06-D3(BJ)": -0.97, "ωB97M-V": -0.99, "spread": "0.21 eV (22%)"}, "vibrations": "calculated", "desorption": {"log10_prefactor_per_second_at_400_C": 17.2, "log10_rate_constant_per_second": {"r²SCAN+rVV10": [9.2, 11.0, 12.1], "rev-vdW-DF2": [10.9, 12.3, 13.2], "optB88-vdW": [9.3, 11.0, 12.1], "HSE06-D3(BJ)": [9.0, 10.9, 12.0], "ωB97M-V": [8.9, 10.7, 11.9], "spread": [2.0, 1.6, 1.3]}}}, "fastest_reaction_by_r²SCAN+rVV10_at_400_C": {"equation": "O–H* + MoOCl₄ → O–MoOCl₃* + HCl", "doubts": ["Some of these results are doubtful; see the notes after them."], "sort": "exchange of its Cl with the face's O–H", "lengths_at_its_top_Å": {"O–Mo, forming": 3.18}, "barrier_eV": {"r²SCAN+rVV10": 0.66, "rev-vdW-DF2": 0.58, "optB88-vdW": 0.61, "HSE06-D3(BJ)": 0.63, "ωB97M-V": 0.68, "spread": "0.10 eV (15%)"}, "top_eV": {"r²SCAN+rVV10": -0.3, "rev-vdW-DF2": -0.2, "optB88-vdW": -0.33, "HSE06-D3(BJ)": -0.34, "ωB97M-V": -0.31, "spread": "0.14 eV (47%)"}, "reaction_energy_with_the_by_product_in_the_gas_eV": {"r²SCAN+rVV10": 0.03, "rev-vdW-DF2": 0.08, "optB88-vdW": -0.03, "HSE06-D3(BJ)": -0.04, "ωB97M-V": -0.06, "spread": "0.14 eV"}, "the_same_with_the_product_settled_to_a_lower_form_which_the_rates_do_not_use_eV": {"r²SCAN+rVV10": -0.5, "rev-vdW-DF2": -0.35, "optB88-vdW": -0.5, "HSE06-D3(BJ)": -0.54, "ωB97M-V": -0.63, "spread": "0.28 eV (56%)"}, "desorption_barrier_of_the_by_product_eV": {"r²SCAN+rVV10": 0.5, "rev-vdW-DF2": 0.4, "optB88-vdW": 0.44, "HSE06-D3(BJ)": 0.42, "ωB97M-V": 0.36, "spread": "0.14 eV (28%)"}, "vibrations": "calculated", "log10_prefactor_per_second_at_400_C": 13.0, "notes_on_the_results": {"doubts": ["Its top is that of an earlier step, on the one way that DFT traced back from its path's start, and another way might be lower."]}}, "other_reactions": [{"equation": "O–H* + MoOCl₄ → O–MoCl₄(OH)*", "doubts": ["Some of these results are doubtful; see the notes after them."], "r²SCAN+rVV10": {"top_eV": -0.11, "reaction_energy_eV": -0.13}, "notes_on_the_results": {"doubts": ["At 400 °C its product mostly falls back.", "Its product is only a shoulder just past the saddle, and no settled form of it was found."]}}]}}, "co_reactant_on_the_clean_surface": {"H-covered Ru": {"cell": "1.01 nm², 80 atoms before the gas, 3×3 k-points and 510 eV", "whole_molecule": {"held_by": "no bond or hydrogen bond, going by distances", "shortest_distances_Å": {"its H to the face's Ru": 3.38}, "bader_charge_of_the_bound_molecule_e": -0.01, "binding_energy_eV": {"r²SCAN+rVV10": -0.04, "rev-vdW-DF2": -0.04, "optB88-vdW": -0.06, "spread": "0.02 eV"}, "vibrations": "calculated", "desorption": {"log10_prefactor_per_second_at_400_C": 11.0, "log10_rate_constant_per_second": {"r²SCAN+rVV10": [11.7, 11.5, 11.4], "rev-vdW-DF2": [11.7, 11.5, 11.4], "optB88-vdW": [11.5, 11.4, 11.3], "spread": [0.2, 0.1, 0.1]}}}, "fastest_reaction_by_r²SCAN+rVV10_at_400_C": {"equation": "H₂ → H* + H*", "doubts": ["Some of these results are doubtful; see the notes after them."], "sort": "scission of its H–H bond", "lengths_at_its_top_Å": {"H–H, parting": 1.41}, "bader_charge_of_the_gas's_atoms_at_its_end_e": -0.11, "barrier_eV": {"r²SCAN+rVV10": 0.73, "rev-vdW-DF2": 0.85, "optB88-vdW": 1.01, "spread": "0.28 eV (38%)"}, "top_eV": {"r²SCAN+rVV10": 0.69, "rev-vdW-DF2": 0.8, "optB88-vdW": 0.95, "spread": "0.26 eV (38%)"}, "reaction_energy_eV": {"r²SCAN+rVV10": 0.49, "rev-vdW-DF2": 0.62, "optB88-vdW": 0.72, "spread": "0.23 eV (47%)"}, "vibrations": "calculated", "log10_prefactor_per_second_at_400_C": 9.0, "notes_on_the_results": {"doubts": ["By r²SCAN+rVV10 at 400 °C its H could return within a second, so its rate holds only if that H is carried off.", "Its reaction energy is that of a lower form of the product, to which no way was calculated."]}}, "log10_rate_of_the_fastest_reaction_per_site_per_second": {"r²SCAN+rVV10": [-2.7, -1.3, -0.3], "rev-vdW-DF2": [-3.8, -2.1, -1.0], "optB88-vdW": [-5.2, -3.2, -1.9], "spread": [2.5, 1.9, 1.6]}}}, "co_reactant_on_what_the_precursor_leaves_at_250_C": {"SiO₂": {"the_fragment": "It's the product of O–H* + MoOCl₄ → O–MoOCl₃* + HCl. The fragment is taken as given. By r²SCAN+rVV10 at 250 °C and 10 Pa it forms at 10^1.4 s⁻¹ for each site. That first reaction has doubts of its own. An atom that is called the face's may be the fragment's.", "cell": "1.45 nm², 105 atoms before the gas, 1×1 k-points and 540 eV", "whole_molecule": {"held_by": "no bond or hydrogen bond, going by distances", "shortest_distances_Å": {"its H to the face's Cl": 3.47}, "bader_charge_of_the_bound_molecule_e": 0.0, "binding_energy_eV": {"r²SCAN+rVV10": -0.02, "rev-vdW-DF2": -0.02, "optB88-vdW": -0.03, "HSE06-D3(BJ)": -0.04, "ωB97M-V": -0.03, "spread": "0.02 eV"}, "vibrations": "calculated", "desorption": {"log10_prefactor_per_second_at_400_C": 11.1, "log10_rate_constant_per_second": {"r²SCAN+rVV10": [12.0, 11.8, 11.6], "rev-vdW-DF2": [11.9, 11.8, 11.6], "optB88-vdW": [11.9, 11.7, 11.6], "HSE06-D3(BJ)": [11.8, 11.7, 11.5], "ωB97M-V": [11.9, 11.7, 11.6], "spread": [0.2, 0.1, 0.1]}}}, "fastest_reaction_by_r²SCAN+rVV10_at_400_C": {"equation": "MoOCl₃* + H₂ → MoHOCl₂* + HCl", "sort": "transfer of its hydrogen to the fragment's Cl", "lengths_at_its_top_Å": {"H–H, parting": 0.79, "H–Cl, forming": 2.05, "Mo–H, forming": 2.06}, "barrier_eV": {"r²SCAN+rVV10": 1.24, "rev-vdW-DF2": 1.26, "optB88-vdW": 1.28, "HSE06-D3(BJ)": 1.26, "ωB97M-V": 1.21, "spread": "0.07 eV (6%)"}, "top_eV": {"r²SCAN+rVV10": 1.21, "rev-vdW-DF2": 1.24, "optB88-vdW": 1.25, "HSE06-D3(BJ)": 1.22, "ωB97M-V": 1.18, "spread": "0.07 eV (6%)"}, "reaction_energy_with_the_by_product_in_the_gas_eV": {"r²SCAN+rVV10": 1.04, "rev-vdW-DF2": 1.02, "optB88-vdW": 1.09, "HSE06-D3(BJ)": 0.84, "ωB97M-V": 0.74, "spread": "0.35 eV (34%)"}, "desorption_barrier_of_the_by_product_eV": {"r²SCAN+rVV10": 0.39, "rev-vdW-DF2": 0.35, "optB88-vdW": 0.45, "HSE06-D3(BJ)": 0.42, "ωB97M-V": 0.39, "spread": "0.10 eV (26%)"}, "vibrations": "calculated", "log10_prefactor_per_second_at_400_C": 8.9}, "log10_rate_of_the_fastest_reaction_per_site_per_second": {"r²SCAN+rVV10": [-8.8, -6.0, -4.2], "rev-vdW-DF2": [-9.0, -6.2, -4.3], "optB88-vdW": [-9.1, -6.2, -4.4], "HSE06-D3(BJ)": [-8.8, -6.0, -4.2], "ωB97M-V": [-8.5, -5.8, -4.0], "spread": [0.6, 0.4, 0.4]}, "other_reactions": [{"equation": "MoOCl₃* + H₂ → MoHCl₃(OH)*", "r²SCAN+rVV10": {"top_eV": 2.19, "reaction_energy_eV": 1.09}, "notes_on_the_results": {"doubts": ["At 400 °C its product mostly falls back."]}}]}}, "comparison": {"about": "These are calculated steps on ideal slabs, and no forecast of whether or where a film grows, even where the methods agree. A rule that we built on such steps called 22 of 50 published cases of selective deposition rightly (44%), where always saying “no selectivity” gets 25. What follows comes from the same states as the rates above. The precursor's uptake is how often an empty site gains it for at least a second. Where the bound molecule stays that long, every collision is assumed to count, less any that a calculated saddle before that state turns back. Otherwise it's the collisions times the chance of its likeliest reaction that leaves its central atom there. It has a range where a product can fall back or carry that atom off, or where the whole molecule, if it ignored its neighbours, would fill most sites but leaves within a second, as the further step that uses that state up takes a second or no time. Where r²SCAN+rVV10 has a by-product leave within that second, its calculated exit is the further step, and gives no range.", "log10_of_the_precursor's_uptake_on_H-covered Ru_over_that_on_SiO₂": {"r²SCAN+rVV10": ["-15.4 to 2.3", "-14.5 to 2.0", "-14.0 to 1.8"], "rev-vdW-DF2": ["-16.6 to -0.6", "-15.5 to -0.3", "-14.7 to -0.1"], "optB88-vdW": ["-16.2 to -1.2", "-15.1 to -0.7", "-14.5 to -0.5"], "spread": [3.5, 2.7, 2.3]}, "at_400_C": "By r²SCAN+rVV10, on H-covered Ru the precursor is taken up by reacting (MoOCl₄ → MoCl₄* + O*), at under 10^-10 s⁻¹, or at about 10^3 s⁻¹ if the product of another path (MoOCl₄ → MoOCl₃* + Cl*), which can fall back or desorb, is used up at once. On H-covered Ru every H is taken to stay, but some may leave as H₂ at this temperature, and the uptake at the freed atoms, which is left out, could be far faster and so overturn any lead of the other face's. On SiO₂ the precursor is taken up by reacting (O–H* + MoOCl₄ → O–MoOCl₃* + HCl), at about 10^1 s⁻¹. On SiO₂ that reaction may have an easier way than the one that is given, so the rate may be too low. Its calculated uptake is left undecided between the two by all 3 methods."}, "run_times": {"about": "Measured hours of all the calculations that this pair draws on, most of which other records share. A card is a GPU.", "programs": ["dft", "dft", "PET-MAD-S 1.6.0", "simple-dftd3 1.7"], "r²SCAN+rVV10": {"core_hours": 780.18}, "rev-vdW-DF2": {"core_hours": 48.82}, "optB88-vdW": {"core_hours": 66.02}, "HSE06-D3(BJ)": {"core_hours": 8.16, "card_hours": 0.06}, "ωB97M-V": {"core_hours": 15.48, "card_hours": 0.13}, "searches, and other runs": {"core_hours": 173.85, "card_hours": 0.1}}}